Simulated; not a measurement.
{"formula": "ScRuSn4", "space_group": "I4/mcm", "property": "Bader charges", "method": {"name": "r²SCAN, with Bader's analysis of the density", "program": "our DFT code", "known_error": "In our tests on over 100 crystals, our DFT code's and VASP's mean charges of an element differed by 0.01 e in the median, and by about 0.3 e at most, in perchlorates, where our DFT code's match a calculation with all the electrons."}, "notes": ["A Bader charge is not an oxidation state: in a salt it's usually smaller, and in an alloy it also counts how the atoms share the space.", "Our own script averages the atoms' charges, and gives any maximum of the density on a bond between two like atoms of a non-metal or metalloid to those atoms.", "Electrons between the atoms, as in an electride, count as an atom's unless the density has a maximum there.", "The values leave out spin–orbit coupling."], "values": {"mean_charges_e": {"Sc": 1.47, "Ru": -0.93, "Sn": -0.13}, "mean_basin_volumes_Å3": {"Sc": 12.4, "Ru": 20.1, "Sn": 25.2}}, "structure": {"cell": {"a": 6.674, "c": 11.968}, "sites": [["Sc", "4c", 0, 0, 0], ["Ru", "4a", 0, 0, 0.25], ["Sn", "16l", 0.1568, 0.6568, 0.1436]], "relaxed_in": "r²SCAN", "starting_structure": "a calculated one from the Alexandria database"}, "ground_state": {"method": "r²SCAN", "program": "our DFT code", "energy_above_hull_meV_per_atom": 33, "magnetic_order": "none"}, "run_times": {"this_property": ["Our DFT code, r²SCAN single point with Bader charges (12 atoms, 392 k-points): 37 s on 4 vCPUs (AMD EPYC)."]}}